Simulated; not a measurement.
{"formula": "La2FeCuC", "space_group": "P4/mmm", "property": "magnetic moments under pressure", "method": {"name": "r²SCAN, from cells of slightly less and more volume with the shape and atoms relaxed, at 0 K", "program": "dft", "known_error": "In our tests of r²SCAN on three strongly magnetic metals, the net moment's fall with pressure was within 12% of the measured one in two of them, but three times too small in YFe₂, and in 29 crystals whose d ln m/d ln V was 1 or more, another meta-GGA found no magnetic order in half, and typically differed by a factor of two in the rest."}, "notes": ["The remaining notes are on the crystal's structure and ground state.", "r²SCAN puts the magnetic metals Cr, Fe and Co too low in energy beside many of their compounds, so one that has been made can seem unstable, most of all where that element is among its competing phases.", "r²SCAN can give a metal moments that are too large, or that the real one lacks, and can choose the wrong order."], "values": {"log_moment_slope_with_log_volume": 1.17, "hydrostatic_bulk_modulus_GPa": 78.1}, "structure": {"cell": {"a": 5.313, "c": 3.735}, "sites": [["La", "2e", 0, 0.5, 0.5], ["Fe", "1a", 0, 0, 0], ["Cu", "1c", 0.5, 0.5, 0], ["C", "1b", 0, 0, 0.5]], "relaxed_in": "r²SCAN", "starting_structure": "a calculated one from the Alexandria database"}, "ground_state": {"method": "r²SCAN", "program": "dft", "energy_above_hull_meV_per_atom": 69, "magnetic_order": "antiferromagnetic"}, "notes_on_the_results": {"notes": ["With 2% less and more volume (steps of 0.02 in ln V), and the shape and atoms relaxed, in the same magnetic order, the pressure changes by +1.62 and −1.50 GPa, which is a bulk modulus of 78.1 GPa. Each 1% of volume changes a by 0.36% and c by 0.29%.", "The integral of the spin density's size, which is 0.61 μB per atom, changes by −2.37% when squeezed and by +2.32% when stretched, so d ln m/d ln V is 1.17."]}, "run_times": {"this_property": ["r²SCAN relaxation in a fixed cell, 5 runs (10 atoms, 400 k-points, spin-polarised, 1 step): 13 to 18 s each on 16 vCPUs (Intel Xeon), summing to 79 s."]}}